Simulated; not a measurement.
{"formula": "NpBr4Cl2", "space_group": "P-1", "property": "band gap", "method": {"name": "HSE06, without phonons or spin–orbit coupling", "program": "dft", "known_error": "We have no test on such magnets, and in our tests on four magnetic dioxides of actinides HSE06 missed the measured gap by 0.3 eV on average."}, "notes": ["Whether the gap is direct is judged in the zone of the magnetic cell, which is twice as large as the crystal's primitive cell and folds its bands.", "Spin–orbit coupling, which is left out, splits a partly filled f shell, and may change this gap markedly.", "The remaining notes are on the crystal's structure and ground state.", "A partly filled 5f shell has several states in r²SCAN, and a calculation can end in one that is up to 0.1 eV per atom above the lowest, with another gap and another ranking of the magnetic orders.", "The ground state's moments on neptunium are the spins alone, without the orbital moments that spin–orbit coupling brings. The real moments on neptunium, and their order, may be quite different, or they may vanish.", "r²SCAN puts the filled 5f levels of neptunium too high and the empty ones too low, so the real gap may be much wider than r²SCAN's, as it was by 1.5 to 2 eV in our tests of three dioxides.", "r²SCAN+rVV10 can choose the wrong magnetic order, or give one to a crystal that really has none."], "structure": {"cell": {"a": 6.374, "b": 6.608, "c": 7.03, "alpha": 63.33, "beta": 63.97, "gamma": 61.56}, "sites": [["Np", "1a", 0, 0, 0], ["Br", "2i", 0.0997, 0.3964, 0.7521], ["Br", "2i", 0.4077, 0.7618, 0.7551], ["Cl", "2i", 0.228, 0.9174, 0.2464]], "relaxed_in": "r²SCAN+rVV10", "starting_structure": "a calculated one from the Alexandria database"}, "values": {"band_gap_eV": 1.76, "gap_type": "direct", "least_direct_gap_eV": 1.76, "band_gap_with_spin_orbit_eV": null}, "ground_state": {"method": "r²SCAN+rVV10", "program": "dft", "energy_above_hull_meV_per_atom": 71, "band_gap_eV": 1.27, "band_gap_with_spin_orbit_eV": 1.16, "magnetic_order": "antiferromagnetic"}, "notes_on_the_results": {"notes": ["HSE06 with spin–orbit coupling isn't set up here for magnets. The change that the coupling makes in r²SCAN+rVV10 would leave a gap of 1.65 eV, but what it does to this partly filled shell there needn't hold in HSE06."]}, "run_times": {"this_property": ["HSE06 single point with band energies (14 atoms, 24 k-points, bands at 4 k-points, spin-polarised): 6.5 min on 32 vCPUs (Intel Xeon).", "PBEsol+U single point, 4 runs (14 atoms, 12 k-points, spin-polarised): 16 to 20 s each on 4 vCPUs (Intel Xeon), summing to 69 s.", "PBEsol+U search for the lowest filling of the orbitals (14 atoms, 12 k-points, spin-polarised, light settings): 29 s on 4 vCPUs (Intel Xeon Platinum 8488C).", "HSE06 single point (14 atoms, 24 k-points, spin-polarised): 2.5 min on 32 vCPUs (AMD EPYC).", "Together these used 4.9 vCPU-hours."]}}